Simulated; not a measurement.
{"formula": "CaSc5In3", "space_group": "P6_3/mcm", "property": "Bader charges", "method": {"name": "r²SCAN, with Bader's analysis of the density", "program": "our DFT code", "known_error": "In our tests on over 100 crystals, our DFT code's and VASP's mean charges of an element differed by 0.01 e in the median, and by about 0.3 e at most, in perchlorates, where our DFT code's match a calculation with all the electrons."}, "notes": ["Sites are numbered by element in the order of the structure's list, and are given only where an element's atoms differ by 0.05 e or more.", "A Bader charge is not an oxidation state: in a salt it's usually smaller, and in an alloy it also counts how the atoms share the space.", "Our own script averages the atoms' charges, and gives any maximum of the density on a bond between two like atoms of a non-metal or metalloid to those atoms.", "Electrons between the atoms, as in an electride, count as an atom's unless the density has a maximum there.", "The remaining notes are on the crystal's structure and ground state.", "r²SCAN can give a metal moments that are too large, or that the real one lacks, and can choose the wrong order."], "values": {"mean_charges_e": {"Ca": 1.2, "Sc": 1.24, "In": -2.46}, "charges_of_unlike_sites_e": {"Sc1": 1.21, "Sc2": 1.26}, "mean_basin_volumes_Å3": {"Ca": 14.9, "Sc": 15.0, "In": 42.2}}, "structure": {"cell": {"a": 8.814, "c": 6.436}, "sites": [["Ca", "2b", 0, 0, 0], ["Sc", "4d", "1/3", "2/3", 0], ["Sc", "6g", 0.3364, 0, 0.25], ["In", "6g", 0.6631, 0, 0.25]], "relaxed_in": "r²SCAN", "starting_structure": "a calculated one from the Alexandria database"}, "ground_state": {"method": "r²SCAN", "program": "our DFT code", "energy_above_hull_meV_per_atom": 37, "magnetic_order": "ferromagnetic"}, "run_times": {"this_property": ["Our DFT code, r²SCAN single point with Bader charges (18 atoms, 288 k-points, spin-polarised): 86 s on 16 vCPUs (AMD EPYC)."]}}